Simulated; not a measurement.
{"formula": "MnNi5", "space_group": "Cmmm", "property": "Bader charges", "method": {"name": "r²SCAN, with Bader's analysis of the density", "program": "our DFT code", "known_error": "In our tests on over 100 crystals, our DFT code's and VASP's mean charges of an element differed by 0.01 e in the median, and by about 0.3 e at most, in perchlorates, where our DFT code's match a calculation with all the electrons."}, "notes": ["Sites are numbered by element in the order of the structure's list, and are given only where an element's atoms differ by 0.05 e or more.", "A Bader charge is not an oxidation state: in a salt it's usually smaller, and in an alloy it also counts how the atoms share the space.", "Our own script averages the atoms' charges, and gives any maximum of the density on a bond between two like atoms of a non-metal or metalloid to those atoms.", "Electrons between the atoms, as in an electride, count as an atom's unless the density has a maximum there.", "The remaining notes are on the crystal's structure and ground state.", "r²SCAN can give a metal moments that are too large, or that the real one lacks, and can choose the wrong order."], "values": {"mean_charges_e": {"Mn": 0.69, "Ni": -0.14}, "charges_of_unlike_sites_e": {"Ni1": -0.2, "Ni2": -0.11, "Ni3": -0.13}, "mean_basin_volumes_Å3": {"Mn": 10.0, "Ni": 11.2}}, "structure": {"cell": {"a": 3.525, "b": 10.567, "c": 3.529}, "sites": [["Mn", "2a", 0, 0, 0], ["Ni", "2c", 0.5, 0, 0.5], ["Ni", "4i", 0, 0.332, 0], ["Ni", "4j", 0, 0.1701, 0.5]], "relaxed_in": "r²SCAN", "starting_structure": "a calculated one from the Alexandria database"}, "ground_state": {"method": "r²SCAN", "program": "our DFT code", "energy_above_hull_meV_per_atom": 7, "magnetic_order": "ferromagnetic"}, "run_times": {"this_property": ["Our DFT code, r²SCAN single point with Bader charges (6 atoms, 1,344 k-points, spin-polarised): 63 s on 4 vCPUs (AMD EPYC)."]}}